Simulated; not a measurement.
{"step": "RuCp2* → Ru(cyclo[CCHCHCHCH])(Cp)* + H*", "covered_by": "(Cp)*, 3 in the cell, or 1.8 a nm²", "abbreviations": {"Cp": "cyclopentadienyl, C5H5"}, "face": "Ru(10-15)", "about": "Part of a network of reactions for the thermal atomic layer deposition of Ru on itself. The slab was cut from the crystal at rev-vdW-DF2's lattice (a = 2.711, c = 4.276 Å), and is 7.2 Å thick, with its lowest 50% of atoms held. It has narrow (0001) terraces, between steps of both close-packed sorts. In rev-vdW-DF2's tests of this slab with Cl, CO and an adatom, a finer k-mesh than the energies' moved an energy of adsorption by up to 0.01 eV (0.6%), a wider cell (where the site was the same) by 0.01 eV (0.6%), and more held layers by 0.13 eV (7.0%), where the percentages are of those energies' mean size.", "method": "Plane-wave PAW DFT in our DFT code. rev-vdW-DF2 made the structures and vibrations, from starts that learned potentials proposed, and r²SCAN+rVV10, optB88-vdW and RPBE are single points on those structures. optB88-vdW is close kin to rev-vdW-DF2, so their agreement shows little. RPBE has no dispersion, so it binds large fragments too weakly, to the slab and to each other. A star marks what is adsorbed. Energies are electronic, with no zero-point energy unless they say so. PET-MAD ran with D3 dispersion. The slab is Ru100, with its lowest 50 atoms held, in a cell of 1.69 nm² by 25 Å, with a dipole correction. Its k-mesh is 2×2 shifted for structures and 2×2 shifted for energies, which are extrapolated from a Gaussian smearing of 0.2 eV. Each energy had a search for lower electronic states. rev-vdW-DF2's also tested for a magnet, and the other methods have spin only where it found one. In a bond or a structure the slab's atoms are marked (s) and the layer's (l), and z is from the slab's highest atom under the layer alone. Atoms count as bonded within 1.22 times the sum of their covalent radii plus 0.1 Å, and hollows of different stacking aren't told apart. Wavenumbers are with the slab held still, so by the reduced mass the stretch of a bond to one of its atoms is too low, by up to about half where that atom is much the lighter. The layer is held still too, so the stretch of a heavy atom's bond to one of its light atoms can be several times too low. The layer's copies are spectators, and whatever the equation names is added to them. Every structure has that same count, which stay whole on the slab but are arranged anew, and its energy is taken against the layer alone, as its own search arranged it, which needn't be the lowest way. What is added can squeeze the spectators into the rest of a small cell, which can cost more than on a wide face at this coverage. Only a metal atom that is added, bare or in a complex, may bond to spectators, and not if one of its ligands is their like. Any other bond to one counts as another species, and so as another step. Whether such a layer would form, or last at a process's temperature, isn't tested here. Each reactant and product is at its lowest found, in a cell of its own with the whole layer. But RuCp2* was sought by landing the free molecule, so a lower form may lie behind a barrier. A path may pass through such a form, and the values still count from the given one.", "the_layer_alone_in_rev-vdW-DF2": {"copies_by_their_bonds": {"C to 1 Ru (×4); C to 2 Ru": 2, "C to 1 Ru (×5)": 1}}, "search": "The learned potential PET-MAD began 18 scans and 40 guesses with the bonds half made, tried tops in 64 further arrangements of the spectators, and refined the lowest. A further search put DFT's top on the clean face among the spectators. DFT tried only the lowest few paths, and a lower one may exist. Moves between sites, of the spectators too, are taken to be faster than the step.", "known_errors": ["Against 15 barriers of small molecules on Ru, Rh, Ir and NiAl, derived from measurements (three are those of functionals that match molecular beams, one of them RPBE), the mean absolute error was 0.41 eV (46% of the mean size) in rev-vdW-DF2, 0.50 (55%) in r²SCAN+rVV10, 0.35 (39%) in optB88-vdW and 0.16 (18%) in RPBE. On average rev-vdW-DF2 put the 7 from the gas 0.56 eV (77%) too low, the 5 splittings on the surface 0.29 eV (31%) too low and the 3 recombinations 0.28 eV (22%) too high. In rev-vdW-DF2, 29 differences between them of over 0.2 eV (0.87 on average) were 58% off, and 86% had the right sign. So rev-vdW-DF2 missed our pass mark (0.2 eV and 25%, with differences under 50% off and 85% right in sign). RPBE met it. Trends between faces are barely tested. No measured case had a halogen, a precursor or a large ligand, or was on Mo or a silicide.", "In all 26 whole reactions that were checked against tabulated enthalpies (of metal halides, carbonyls and RuO₄), all four methods put the way from the gaseous precursor to the film too far uphill, by a mean 1.6 to 1.9 eV a molecule (47% to 57% of the mean size). Their spread doesn't show this error, and how it's shared among the steps is unknown.", "That check is of clean faces. Among spectators only two values were checked, water's binding among O on Ru and CO's barrier to burning among O on Rh (with 0.44 of a layer, against the measured 0.5), and the mean absolute error was 0.18 eV (20% of the mean size) in rev-vdW-DF2, 0.33 (37%) in r²SCAN+rVV10, 0.18 (21%) in optB88-vdW and 0.27 (30%) in RPBE. These are too few for a pass.", "A lower arrangement may exist. A fragment that is no step's reactant has seldom had such a start.", "Of 161 random states and tops on covered faces, a search twice as long from another seed found one lower by over 0.1 eV for 29 (18%), by 1.12 eV at most, and only a higher one for 25. It found one for 1 of the 2 that had none.", "In 14 random cases with no spin in the narrower cells, VASP's r²SCAN+rVV10 gave the saddles' heights over their two ends within 0.008 eV of this program's on average (1.0% of their mean size), and 0.04 eV at worst."], "outcome": "The top is a saddle that was converged on DFT's forces, with a negative curvature along its mode. DFT relaxations from its two sides gave the structures before and after it. Those could stop at 0.05 eV/Å, so either may be a shelf and no true minimum.", "top_above_the_reactants_eV": {"covered": {"rev-vdW-DF2": 0.37, "r²SCAN+rVV10": 0.39, "optB88-vdW": 0.41, "RPBE": 0.39, "range": "0.04 eV, 10% of their mean size (0.04 eV without RPBE)"}}, "top_above_the_free_molecule_eV": {"covered": {"rev-vdW-DF2": -2.22, "r²SCAN+rVV10": -2.55, "optB88-vdW": -2.06, "RPBE": 1.04, "range": "3.59 eV, 182% of their mean size (0.49 eV without RPBE)", "signs": "differ, but only by RPBE's"}, "clean": {"rev-vdW-DF2": -3.35, "r²SCAN+rVV10": -3.7, "optB88-vdW": -3.15, "RPBE": -0.73}}, "rise_of_the_top_from_the_clean_face_eV": {"rev-vdW-DF2": 1.13, "r²SCAN+rVV10": 1.15, "optB88-vdW": 1.09, "RPBE": 1.77, "range": "0.68 eV, 53% of their mean size (0.06 eV without RPBE)", "signs": "agree"}, "entrance": "PET-MAD pressed the molecule through the layer onto the slab and lifted it off in several ways, and DFT relaxed only the highest point of the lowest one or two, with the height of its centre held and springs that keep its bonds from stretching far, which can raise it. A point whose layer then moved by over 0.8 Å is passed over, so the easiest way in may be lower. It lay 4.7 Å from the slab, and at -0.33 eV against the free molecule in rev-vdW-DF2. So no clear barrier over the gas was seen, but the potential may hide one further in. The layer moved by up to 0.3 Å in that relaxation, so a point further in may lie higher.", "rates": {"about": "By transition-state theory, at kT/h over the highest in free energy of the top and the two sides, with no tunnelling, diffusion or count of equivalent paths. Where two fragments meet, a constant is per site, and is to be multiplied by both coverages. The adsorbate's atoms vibrate harmonically on a rigid slab, with imaginary modes and those under 50 cm⁻¹ raised to that, which understates the entropy of what is loosely bound. They leave out the layer's own vibrations and the entropy of its arrangements. The products apart have no energy here, so no rise to them is counted.", "°C": [200, 300, 400], "forward": {"rev-vdW-DF2_zero_point_change_to_the_top_eV": -0.14, "rev-vdW-DF2_prefactor_over_the_top_at_300_°C_per_s": "8.7e+12", "log10_rate_constant_per_s": {"rev-vdW-DF2": [10.4, 10.9, 11.3], "r²SCAN+rVV10": [10.2, 10.7, 11.1], "optB88-vdW": [10.0, 10.6, 11.0], "RPBE": [10.2, 10.8, 11.1], "range": [0.4, 0.3, 0.3], "range_without_RPBE": [0.4, 0.3, 0.3]}}, "from_the_gas": {"about": "Of an ideal gas that is trapped at every collision, and then either leaves or takes this step, on 15 sites a nm². It assumes a free way to where the path begins, which may be a ready hole in the layer, so the real chance may be orders of magnitude lower.", "collisions_per_site_and_s_at_10_Pa": [5300.0, 4800.0, 4500.0], "log10_chance_per_collision_if_the_way_in_is_free": {"rev-vdW-DF2": [0.0, 0.0, 0.0], "r²SCAN+rVV10": [0.0, 0.0, 0.0], "optB88-vdW": [0.0, 0.0, 0.0], "RPBE": [-14.0, -12.3, -11.0], "range": [14.0, 12.3, 11.0], "range_without_RPBE": [0.0, 0.0, 0.0]}}}, "in_rev-vdW-DF2": {"apart": {"RuCp2*": "Ru to 5 Ru; C to 1 Ru (×5); C to 2 Ru", "H*": "H to 3 Ru"}, "along_the_path": {"before": {"eV_against_the_top_on_the_structures_mesh": -0.36, "parting_C18–H19_Å": 1.11, "bonded": "Ru to 5 Ru; C to 1 Ru (×5); C to 2 Ru"}, "top": {"eV_against_the_top_on_the_structures_mesh": 0.0, "parting_C18–H19_Å": 1.49, "bonded": "Ru to 5 Ru; C to 1 Ru (×5); C to 2 Ru; H to 1 Ru"}, "after": {"eV_against_the_top_on_the_structures_mesh": -0.73, "parting_C18–H19_Å": 2.57, "bonded": "Ru to 5 Ru; C to 1 Ru (×5); C to 2 Ru; H to 2 Ru"}}, "at_the_top": {"bonds_to_the_slab_Å": {"Ru1–Ru(s)": [2.55, 2.59, 2.64, 2.73, 2.88], "C4–Ru(s)": [2.23], "C6–Ru(s)": [2.16], "C8–Ru(s)": [2.23], "C10–Ru(s)": [2.26], "C16–Ru(s)": [2.31], "C18–Ru(s)": [2.08, 2.16], "H19–Ru(s)": [1.65]}, "own_bonds_Å": {"Ru1–C2": 2.29, "C2–C4": 1.5, "C4–C6": 1.45, "C6–C8": 1.46, "C2–C10": 1.49, "C8–C10": 1.43, "Ru1–C12": 2.26, "C12–C14": 1.41, "C14–C16": 1.43, "C16–C18": 1.46, "Ru1–C20": 2.22, "C12–C20": 1.44, "C18–C20": 1.49}, "bader_charge_e": -0.83, "bader_charges_e": {"Ru1": 0.26, "C2": -0.15, "C4": -0.12, "C6": -0.14, "C8": -0.13, "C10": -0.13, "C12": -0.12, "C14": -0.06, "C16": -0.13, "C18": -0.25, "C20": -0.12}, "work_function_eV": {"the_layer_alone": 3.99, "with_it": 3.74}, "wavenumbers_cm-1": "798i 83 96 120 141 150 163 180 204 230 256 275 314 324 354 360 512 556 561 619 639 679 682 709 731 743 750 772 785 791 810 839 858 860 910 952 959 983 1010 1038 1047 1059 1075 1109 1196 1230 1240 1288 1292 1324 1349 1362 1392 1865 2931 3016 3052 3077 3079 3095 3096 3129 3145", "to_the_nearest_spectators_Å": ["H17–H(l) 1.86", "H7–H(l) 1.95", "C14–H(l) 2.49"], "structure_Å": "Ru1 0.00 0.00 0.82; C2 -1.95 0.25 2.00; H3 -1.40 0.61 2.89; C4 -3.21 1.04 1.81; H5 -3.24 2.08 2.14; C6 -4.35 0.14 1.93; H7 -5.33 0.40 2.33; C8 -3.83 -1.22 1.97; H9 -4.42 -2.09 2.28; C10 -2.40 -1.17 2.02; H11 -1.80 -1.98 2.40; C12 0.63 -0.87 2.81; H13 -0.23 -1.00 3.46; C14 1.72 -0.01 3.07; H15 1.70 0.80 3.81; C16 2.85 -0.40 2.30; H17 3.86 -0.08 2.54; C18 2.46 -1.51 1.43; H19 2.79 -2.93 1.13; C20 1.02 -1.75 1.74; H21 0.53 -2.70 1.51; Ru(s) 0.77 0.53 -1.65; Ru(s) -0.55 -1.79 -0.91; Ru(s) -1.85 0.65 -0.88; Ru(s) 2.62 0.04 0.05; Ru(s) 1.40 2.39 0.01; Ru(s) -4.29 0.81 -0.13; Ru(s) -3.08 -1.59 -0.10; Ru(s) 4.00 -2.35 0.17; H(l) 5.53 -0.68 2.00; H(l) -5.52 2.34 2.48; H(l) 2.76 2.14 2.35"}}, "notes": ["RuCp2* is bound differently on the clean face (Ru to 5 Ru; C to 1 Ru (×6)), so the two faces' values are of unlike states.", "The two faces' tops are bound in unlike ways, so their difference includes a change of path.", "Where a top lies below the reactants or the products, the barrier is only the rise to the higher of those.", "In RPBE the reactant lies above the free molecule at this structure, so barriers and rates from that state mean little there."], "doubts": ["Some of these results are doubtful; see the notes after them."], "notes_on_the_results": {"doubts": ["RuCp2* has a ring that lies on the surface, and holds its Ru by only one carbon, so it's well on the way to splitting.", "In rev-vdW-DF2 1 of 2 starts of RuCp2* on the clean face didn't stay as they were. The lowest of those became Ru(Cp)* + (Cp)*, 1.53 eV below the given state, which may be short-lived."]}, "run_times": ["a search for a fragment's layers with the learned potential PET-MAD (200 atoms): 5,025 s on 16 vCPUs (AMD EPYC).", "anneals by molecular dynamics, and relaxations with a learned potential, and not DFT (130 atoms): 131 s on one shared H100.", "relaxations with a learned potential, and not DFT (130 atoms): 1 s on one shared H100.", "rev-vdW-DF2 relaxation of a slab in our DFT code, 4 runs (130 atoms): 871 to 1,435 s each on 16 vCPUs (AMD EPYC).", "rev-vdW-DF2 single point on a slab in our DFT code, with a search for lower electronic states, 3 runs (130 to 151 atoms): 138 to 912 s each on 16 vCPUs (AMD EPYC, Intel Xeon).", "a search for a fragment's poses with the learned potential PET-MAD (121 atoms): 1,152 s on 16 vCPUs (AMD EPYC).", "a search for a step's saddles with the learned potential PET-MAD, 3 runs (121 to 151 atoms): 624 to 3,189 s each on 16 vCPUs (AMD EPYC).", "a search for a fragment's poses among spectators with the learned potential PET-MAD (151 atoms): 2,185 s on 16 vCPUs (Intel Xeon).", "rev-vdW-DF2 search for a saddle and its ends in our DFT code, with the learned potential PET-MAD choosing the steps, 3 runs (151 atoms): 1,618 to 17,077 s each on 16 vCPUs (AMD EPYC, Intel Xeon).", "r²SCAN+rVV10 single point on a slab in our DFT code, with a search for lower electronic states, 2 runs (130 to 151 atoms): 349 to 363 s each on 16 vCPUs (AMD EPYC).", "optB88-vdW single point on a slab in our DFT code, with a search for lower electronic states, 2 runs (130 to 151 atoms): 110 to 241 s each on 16 vCPUs (AMD EPYC, Intel Xeon).", "RPBE single point on a slab in our DFT code, with a search for lower electronic states, 2 runs (130 to 151 atoms): 96 to 121 s each on 16 vCPUs (AMD EPYC, Intel Xeon).", "rev-vdW-DF2 force constants of an adsorbate by finite differences in our DFT code, 4 runs (151 atoms): 1,758 to 2,856 s each on 16 vCPUs (AMD EPYC, Intel Xeon)."]}